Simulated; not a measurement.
{"formula": "RbCePo2", "space_group": "P6_3/mmc", "property": "a calculation that gave no result", "of": {"calculation": "an absorption spectrum", "settings": {"gap": "HSE06", "wavelength": 589, "thickness": 500}}, "method": {"name": "an absorption spectrum, for the crystal as relaxed in r²SCAN+rVV10", "program": "dft"}, "notes": ["The remaining notes are on the crystal's structure and ground state.", "Nearly all the compounds of Po from which the hull is built are copies of like elements' compounds, so a missing competing phase is likelier than usual.", "r²SCAN leaves the 4f electron of trivalent Ce at the Fermi level, which can make an insulator a metal. A partly filled 4f shell has several states in r²SCAN, and a calculation can end in one that is up to 0.1 eV per atom above the lowest.", "r²SCAN+rVV10 can choose the wrong magnetic order, or give one to a crystal that really has none."], "caution": "The crystal's structure or ground state is in some doubt; see the notes after the results.", "structure": {"cell": {"a": 4.728, "c": 17.349}, "sites": [["Rb", "2c", "1/3", "2/3", 0.25], ["Ce", "2a", 0, 0, 0], ["Po", "4f", "1/3", "2/3", 0.6051]], "relaxed_in": "r²SCAN+rVV10", "starting_structure": "a calculated one, made by putting other elements into a structure from the Materials Project or the Crystallography Open Database, with its cell estimated from like compounds, by learned potentials and a fit to DFT's volumes"}, "ground_state": {"method": "r²SCAN+rVV10", "program": "dft", "energy_above_hull_meV_per_atom": 0, "magnetic_order": "antiferromagnetic", "kind_of_order_is_decided_in_this_method": false}, "notes_on_the_results": {"notes": ["The electrons settled in another state when the spectrum was calculated.", "The remaining notes are on the crystal's structure and ground state.", "Two compounds that might be among its lowest competing phases, Ce₅Po₃ (structure by analogy, space group Pnma, with 32 atoms in its primitive cell) and Ce₁₀Po₁₉ (structure by analogy, space group P4_2/n, with 58 atoms in its primitive cell), went uncalculated, so the energy above the hull may be too low.", "The magnetic order is undecided, since the states that were compared may fill their orbitals differently.", "Relaxing the crystal in its magnetic order failed or led to another order, so its structure is not its own minimum.", "The ground state's band edges weren't searched for again with spin–orbit coupling, so its gap with that may be too wide.", "Beside the open 4f shell of trivalent Ce, the gap in r²SCAN+rVV10 usually opens at the 4f levels, and one of this size was typically a third of HSE06's in our tests."]}, "run_times": {"this_calculation": ["r²SCAN+rVV10 single point with independent-particle optics (16 atoms, 64 k-points, 1 k-point for the optics, 77 empty bands, spin-polarised): 2.6 min on 16 vCPUs (Intel Xeon)."]}}